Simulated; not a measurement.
{"formula": "VAlAsO", "space_group": "P4/nmm", "property": "surface energy and work function", "of": {"face": "(1 1 1)", "termination": "half a plane of V, with Al at 0.22 Å beneath it as cut"}, "method": {"name": "r²SCAN on a slab", "program": "dft"}, "notes": ["The cut leaves half of one plane on each side, and a face that ends in a whole plane can have very different values.", "The cut breaks 8.9 Al–O (1.95 Å), 8.9 V–As (2.50 Å) and 6.7 V–V (2.52 Å) bonds per nm², besides 8.9 Al–As (3.07 Å) contacts, for the two new faces together.", "The slab is bare and stoichiometric. A learned potential (PET-OMat) chose its cut and starting positions, from which r²SCAN relaxed it, with its middle held.", "The remaining notes are on the crystal's structure and ground state.", "r²SCAN can give a metal moments that are too large, or that the real one lacks, and can choose the wrong order."], "values": {"surface_energy_J_per_m2": null, "work_function_eV": null}, "structure": {"origin_choice": 2, "cell": {"a": 3.565, "c": 8.549}, "sites": [["V", "2a", 0.75, 0.25, 0], ["Al", "2c", 0.25, 0.25, 0.4089], ["As", "2c", 0.25, 0.25, 0.7952], ["O", "2b", 0.75, 0.25, 0.5]], "relaxed_in": "r²SCAN", "starting_structure": "a calculated one from the Open Quantum Materials Database", "slab": {"atoms": 80, "thickness_A": 12.1, "surface_cell": {"a": 9.26, "b": 10.08, "gamma": 105.8}}}, "ground_state": {"method": "r²SCAN", "program": "dft", "energy_above_hull_meV_per_atom": 578, "magnetic_order": "antiferromagnetic"}, "notes_on_the_results": {"notes": ["The relaxed slab lies lower in energy than the crystal, so it has found another structure. So its figures are unreliable, and none is given as a value."], "on_the_method": {"known_error": "None applies, since it gives no value."}}, "run_times": {"this_property": ["The learned potential PET-OMat, first guess at the structure, which DFT may not use (8 atoms): 7 s on 4 vCPUs (AMD EPYC).", "The learned potential PET-OMat, screening and relaxations of candidate slabs, 3 runs (at most 96 atoms): from 50 s (1 face) to 2.5 min (12 faces) on 16 vCPUs (Intel Xeon), summing to 4.2 min.", "r²SCAN relaxation in a fixed cell, 2 runs (spin-polarised, cell with vacuum): 27 min (40 atoms, 40 k-points, 29 steps) and 40 min (80 atoms, 16 k-points, 22 steps) on 16 vCPUs (Intel Xeon).", "r²SCAN single point, 4 runs (spin-polarised): from 1.7 min (8 atoms, 2,002 k-points) to 13 min (80 atoms, 36 k-points, cell with vacuum) on 16 vCPUs, summing to 20 min.", "Together these used 25 vCPU-hours.", "These runs were for 2 cuts of its faces together."]}}